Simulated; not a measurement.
{"formula": "La2Zn2In", "space_group": "P4/mbm", "property": "plasma frequency and Fermi velocity", "method": {"name": "r²SCAN", "program": "The DFT code and BoltzTraP2 26.3.1", "known_error": "In our tests on 28 metals, its plasma frequencies missed the measured ones by 13% in the median and were mostly too high, most of all in the magnets Fe and FeSn, at 1.7 and 2.6 times the measured."}, "notes": ["BoltzTraP2 interpolated the bands from 532 irreducible k-points. The sums over the Fermi surface are at 300 K, without spin–orbit coupling. The plasma frequency is Drude's, unscreened. All electrons are taken to have one mean free path λ, which isn't calculated. Correlations that make electrons heavier are left out.", "These are the figures of the magnetic order that is given, and can change much with that order."], "caution": "The crystal's structure or ground state is in some doubt; see the notes after the results.", "values": {"plasma_frequency_eV": 3.13, "rms_fermi_velocity_1e5_m_per_s": 3.35, "resistivity_times_mean_free_path_1e-16_ohm_m2": 18.9, "lowest_plasma_frequency_eV": 2.93, "highest_plasma_frequency_eV": 3.22, "resistivity_times_mean_free_path_along_best_axis_1e-16_ohm_m2": 18.8, "resistivity_times_mean_free_path_along_worst_axis_1e-16_ohm_m2": 19.1, "spin_polarisation_of_current_percent": -11}, "structure": {"cell": {"a": 7.32, "c": 4.785}, "sites": [["La", "4g", 0.1754, 0.6754, 0], ["Zn", "4h", 0.3766, 0.8766, 0.5], ["In", "2b", 0, 0, 0.5]], "relaxed_in": "r²SCAN", "starting_structure": "a calculated one from the Alexandria database"}, "ground_state": {"method": "r²SCAN", "program": "dft", "energy_above_hull_meV_per_atom": 28, "magnetic_order": "ferromagnetic", "kind_of_order_is_decided_in_this_method": false}, "notes_on_the_results": {"notes": ["The plasma frequency is 3.22 eV in the ab plane and 2.93 along c, with a root mean square of 3.13.", "The resistivity times λ is 18.8 × 10⁻¹⁶ Ω m² in the ab plane and 19.1 along c, with a harmonic mean of 18.9.", "The mean plasma frequency is 2.08 eV for the majority spin and 2.33 eV for the minority spin, which add in squares. In these sums the two spins have 0.39 and 0.46 states per eV and atom, with root-mean-square velocities of 3.31 and 3.39 × 10⁵ m/s. With one relaxation time, the current's spin polarisation is 11%, in favour of the minority spin.", "The remaining notes are on the crystal's structure and ground state.", "Another structure of this formula, one from Alexandria in space group Cmmm, lies 6 meV per atom below the crystal.", "The magnetic order is undecided, since the lowest states are too close to rank with confidence. DFT often gives a metal weak moments that the real one lacks, so this one's may not be real."]}, "run_times": {"this_property": ["r²SCAN single point with band energies, 7 runs (10 atoms, 350 k-points, spin-polarised): from 16 s (bands at 42 k-points) to 64 s (bands at 320 k-points) on 16 vCPUs, summing to 4.4 min.", "BoltzTraP2, band interpolation and Boltzmann transport, 4 runs (10 atoms): from 4 s (15 bands, 42 irreducible k-points) to 7 s (18 bands, 532 irreducible k-points) on 4 vCPUs (AMD EPYC), summing to 19 s.", "Together these used 72 vCPU-minutes."]}}